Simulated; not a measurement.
{"formula": "Cs3Rh2F9", "space_group": "P6_3/mmc", "property": "lattice thermal conductivity", "of": {"temperature_K": 300}, "method": {"name": "the phonons' Boltzmann equation with three-phonon, four-phonon and isotope scattering, and wave-like tunnelling between branches, on forces from r²SCAN", "program": "The DFT code, phono3py 4.13 and FourPhonon 1.3, with our own scripts for the force constants", "known_error": "In our test of r²SCAN near 300 K on 7 crystals with such strongly damped phonons, it was typically a factor of 1.4 from the measured value, and mostly too low."}, "notes": ["The crystal is taken as perfectly ordered, and any mixing of its elements on one kind of site, as in a solid solution, would usually lower the conductivity, and greatly if their masses differ widely.", "The conductivity is a mean over directions, for the perfect lattice as it is at 0 K, whether or not that survives to this temperature.", "The force constants were fitted to the forces in 46 randomly displaced supercells, with Born charges found by perturbation theory with r²SCAN.", "The strongest bonds set the cubic forces' share, which says little of a loosely held atom.", "The carriers' medians are weighted by the heat that each mode carries, and that of the free path needn't be the product of the other two. These medians follow whichever modes still carry the heat, so more scattering can raise them.", "Branches are counted from the lowest at each wavevector.", "The phonons' mesh has 243 wavevectors, and a listed mode's share of the heat is that of all its equivalent wavevectors together. The modes nearest Γ also stand for the longer waves that the mesh misses, so their shares, and those of the lowest frequencies, depend on the mesh. The four-phonon rates are sampled at random, so the lifetime and share of a mode that is scattered mostly that way can be far off.", "Tunnelling between branches is in the conductivity, and is left out of the shares of the heat and of the medians.", "An element's sites are numbered in the order in which the structure lists them.", "Wavevectors q are in the reciprocal axes of the conventional cell.", "The remaining notes are on the crystal's structure and ground state.", "In our tests on compounds of Rh, Ir, Pd, Pt or Au with oxygen or a halogen, the gap in r²SCAN was typically 30 to 50% narrower than HSE06's, which may itself be too wide."], "caution": "Some of these results are doubtful; see the notes after them.", "values": {"conductivity_W_per_m_K": 0.59, "conductivity_by_axis_W_per_m_K": {"a": 0.54, "b": 0.54, "c": 0.7}, "isotopically_pure_conductivity_W_per_m_K": 0.59, "conductivity_in_100_nm_grains_W_per_m_K": 0.53, "conductivity_by_axis_within_one_100_nm_grain_W_per_m_K": {"a": 0.48, "b": 0.48, "c": 0.62}, "frequency_below_which_heat_is_carried_in_100_nm_grains_cm-1": {"50%": 25, "90%": 88}, "percent_of_heat_by_the_lowest_three_branches_in_100_nm_grains": 50, "lattice_thermal_diffusivity_mm2_per_s": 0.33, "isochoric_heat_capacity_MJ_per_m3_K": 1.82, "heat_carriers": {"median_free_path_nm": 9.5, "median_speed_km_per_s": 1.3, "median_lifetime_ps": 7.0, "percent_of_heat_capacity_that_carries_half_the_heat": 0.91}, "frequency_below_which_heat_is_carried_cm-1": {"50%": 23, "90%": 76}, "percent_of_heat_by_frequency_cm-1": {"0 to 25": 57, "25 to 50": 27, "50 to 75": 5, "75 to 100": 3, "100 to 125": 0, "125 to 150": 0, "150 to 175": 1, "175 to 200": 0, "200 to 225": 1, "225 to 250": 0, "over 250": 5}, "percent_of_heat_by_branch": {"1": 16, "2": 25, "3": 11, "4": 5, "5": 13, "6": 3, "7 to 84": 25}, "modes_that_carry_the_most_heat": [{"branch": 3, "at": "q = (1/9, 0, 0)", "equivalent_wavevectors": 6, "frequency_cm-1": 17, "speed_km_per_s": 2.5, "lifetime_ps": 13, "percent_of_heat": 5.9}, {"branch": 5, "at": "q = (1/9, 0, 1/3)", "equivalent_wavevectors": 12, "frequency_cm-1": 22, "speed_km_per_s": 2.2, "lifetime_ps": 7.9, "percent_of_heat": 5.3}, {"branch": 2, "at": "q = (1/9, 0, 0)", "equivalent_wavevectors": 6, "frequency_cm-1": 9, "speed_km_per_s": 1.3, "lifetime_ps": 39, "percent_of_heat": 4.5}, {"branch": 2, "at": "q = (1/9, 0, 1/3)", "equivalent_wavevectors": 12, "frequency_cm-1": 14, "speed_km_per_s": 1.4, "lifetime_ps": 15, "percent_of_heat": 4.1}, {"branch": 1, "at": "q = (1/9, 0, 1/3)", "equivalent_wavevectors": 12, "frequency_cm-1": 12, "speed_km_per_s": 1.2, "lifetime_ps": 20, "percent_of_heat": 4.0}, {"branch": 5, "at": "q = (0, 0, 1/3)", "equivalent_wavevectors": 2, "frequency_cm-1": 17, "speed_km_per_s": 2.4, "lifetime_ps": 22, "percent_of_heat": 3.8}, {"branch": 2, "at": "q = (1/9, 1/9, 1/3)", "equivalent_wavevectors": 12, "frequency_cm-1": 18, "speed_km_per_s": 1.4, "lifetime_ps": 15, "percent_of_heat": 3.1}, {"branch": 2, "at": "q = (2/9, 0, 1/3)", "equivalent_wavevectors": 12, "frequency_cm-1": 19, "speed_km_per_s": 1.4, "lifetime_ps": 13, "percent_of_heat": 2.6}], "heat_capacity_weighted_anharmonic_linewidth_percent_of_frequency": 6.6, "that_linewidth_without_four_phonon_scattering_percent": 3.3, "cubic_forces_at_classical_thermal_displacements_percent_of_harmonic": 22, "four_phonon_percent_of_heat_carrying_phonons_scattering": 25, "tunnelling_percent_of_conductivity": 27}, "structure": {"cell": {"a": 6.289, "c": 16.169}, "sites": [["Cs", "2b", 0, 0, 0.25], ["Cs", "4f", "1/3", "2/3", 0.0719], ["Rh", "4f", "1/3", "2/3", 0.6646], ["F", "6h", 0.525, 0.05, 0.25], ["F", "12k", 0.1885, 0.377, 0.5954]], "relaxed_in": "r²SCAN", "starting_structure": "a calculated one from the Alexandria database"}, "ground_state": {"method": "r²SCAN", "program": "dft", "energy_above_hull_meV_per_atom": 12, "magnetic_order": "none"}, "notes_on_the_results": {"notes": ["The conductivity would be 33% higher without four-phonon scattering, and unchanged in the relaxation-time approximation.", "Our own correction for the longest sound waves, which phono3py's mesh samples poorly, gives 11% of the conductivity.", "The grains' walls are taken to scatter every phonon. The conductivity in grains includes 0.16 W/(m K) of tunnelling, which was calculated again with the walls' scattering added to the modes' widths. The values by axis within one grain include tunnelling.", "Tunnelling isn't calculated again for the mean values without four-phonon scattering and with one isotope of each element, but is held at 0.16 W/(m K).", "By the fitted force constants, the lowest optical mode at Γ is 26 cm⁻¹, moving the atoms mostly perpendicular to c, with 54% of its kinetic energy on Cs (41% on Cs2 and 13% on Cs1), 24% on F (18% on F2) and 22% on Rh; and the lowest mode of the waves that double the cell, at A, is 12 cm⁻¹, moving the atoms mostly perpendicular to c, with 52% of its kinetic energy on Cs (36% on Cs2 and 16% on Cs1), 25% on Rh and 23% on F (16% on F2). Under 40 cm⁻¹ the fit can be off by tens of cm⁻¹, and can hide a weak instability. A mode can be low because its atoms are heavy, so these shares needn't show which atom is held most loosely.", "At 300 K its phonons are strongly damped. Heat then also shifts their frequencies, which is left out, and can change the value by a third or more.", "A separate calculation of its harmonic spectrum, by frozen waves, found no imaginary mode at its own wavevectors."]}, "run_times": {"this_property": ["Drawing of randomly displaced supercells: 2 s on 4 vCPUs (AMD EPYC).", "r²SCAN single point, 50 runs: from 5 s (84 atoms, 2 k-points) to 48 s (112 atoms, 2 k-points) on 16 vCPUs, summing to 13 min.", "r²SCAN DFPT permittivity and Born charges with their ground state (28 atoms, 50 k-points, further k-points of its own for the field's response): 28 s on 16 vCPUs (Intel Xeon).", "phono3py and FourPhonon, phonon Boltzmann transport with three-phonon scattering and randomly sampled four-phonon processes, after a fit of force constants to given forces (28 atoms, 243 three-phonon q-points): 3.3 min on 16 vCPUs (AMD EPYC).", "Together these used 4.5 vCPU-hours."]}}